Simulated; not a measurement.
{"material": "TiH₂ on β-Ga₂O₃(100)", "family": "contacts to zinc oxide and gallium oxide", "design": {"semiconductor": "beta-Ga2O3", "face": "(100)", "contact": "TiH2"}, "name": "TiH₂ on β-Ga₂O₃(100)", "semiconductor": "beta-Ga2O3", "semiconductor_face": "(100)", "contact": "TiH2", "contact_structure": "relaxed from COD 2310984", "contact_space_group": "I4/mmm", "spin": "none, so any magnetic order is left out", "terminating_element": null, "segregated_element": null, "method": "Periodic cells of alternating semiconductor and contact, each with two interfaces and its own orientation of the contact, which takes the strain. The learned potential PET-MAD chose each cell's endings and arrangement. The DFT code then relaxed all but the semiconductor's middle in r²SCAN (PAW, 480 eV). A barrier joins r²SCAN's Fermi level to the bulk's HSE06 band edges through the electrostatic potential in that middle. It and the interface energy are means of the cell's two interfaces. The interface energy is against the bulk semiconductor and the strained contact, whose strain energy is the learned potential's, at the chemical potentials given, which are in the middle of any range that is left free, and against the pure element for any added atoms. That with no reservoir has each cell at the potentials that favour it least, of those that the two crystals allow. A relaxation has settled once its forces are under 0.12 eV/Å and the next step promises under 0.03 eV, or once they are under 0.35 eV/Å and two steps have gained under 0.03 eV.", "check_against_measurements": {"summary": "This method failed its comparison with measurements on such contacts. Against published electron barriers of 28 contacts on ZnO and β-Ga₂O₃, it was 0.57 eV off (root mean square), and 0.28 eV too low on average. The difference between two contacts was 0.75 eV off, which is worse than the 0.25 eV of predicting none, as it makes barriers vary with the metal far more than measured ones do. Compounds and interface energies are unchecked. That comparison came before the search was made to favour stoichiometric faces, and a rerun of most of its cases was still worse than predicting none. The calculated gaps of ZnO and β-Ga₂O₃ are only 2.50 and 4.19 eV, against a measured 3.35 (as quoted in Allen's thesis, University of Canterbury, 2008) and 4.88 (as quoted by Mock et al., Physical Review B 96, 245205, 2017), so hole barriers are probably too low. So these values are this method's, and aren't known to be a real contact's.", "properties": {}}, "notes": ["every interface is clean and at 0 K; the search lets the outer 3 to 4 Å of each crystal mix, which for a reactive metal can take up most or all of the contact, as that may be only 11 Å thick", "the search is short and can miss the lowest arrangement, and the barriers have no image lowering or band bending", "the k-mesh is shifted to leave out the zone's centre, so states at a band's very edge aren't sampled; a negative barrier means that the Fermi level lies in the band, and its size is rough", "in choosing the cells, any more or less O than a stoichiometric face has was priced at whichever end of the semiconductor's range of chemical potentials favours it least"], "caution": "Some of these results are doubtful; see the notes after them.", "electron_barrier_eV": 0.34, "hole_barrier_eV": 3.85, "hse06_band_gap_eV": 4.19, "interface_energy_J_per_m2": -1.48, "interface_energy_with_no_reservoir_J_per_m2": 0.96, "values_are": "means over the cells", "cells_without_a_result": 0, "barrier_standard_error_eV": 0.2, "barrier_standard_error_is": "from the difference between a cell's two interfaces", "chemical_potentials_against_the_elements_eV": {"Ga": -2.61, "O": -1.74, "Ti": -0.82, "H": -0.41}, "cells": [{"contact_face": "(101)", "contact_strains_percent": [7.0, -1.8], "area_angstrom2": 35.3, "formula": "H40Ga36O56Ti28", "electron_barrier_eV": 0.27, "hole_barrier_eV": 3.91, "interface_energy_J_per_m2": -1.08, "k_mesh": [6, 4, 1], "largest_force_eV_per_angstrom": 0.033, "relaxation_settled": true, "thickest_mixed_layer_angstrom": 1.4, "contact_atoms": 68, "contact_atoms_over_3.6_angstrom_from_the_semiconductors": 40, "structure_from_the_learned_potential": {"lattice_angstrom": [[0.0, 5.808, 0.0], [-6.077, 0.0, 0.0], [1.428, 2.229, 43.421]], "species": ["H", "H", "H", "H", "Ti", "Ti", "Ti", "Ti", "H", "H", "H", "H", "H", "H", "H", "H", "Ti", "Ti", "Ti", "Ti", "O", "O", "Ga", "Ga", "Ti", "Ti", "O", "O", "O", "O", "O", "O", "Ga", "Ga", "Ga", "Ga", "O", "O", "O", "O", "Ga", "Ga", "Ga", "Ga", "O", "O", "O", "O", "O", "O", "O", "O", "Ga", "Ga", "Ga", "Ga", "O", "O", "O", "O", "Ga", "Ga", "Ga", "Ga", "O", "O", "O", "O", "O", "O", "O", "O", "Ga", "Ga", "Ga", "Ga", "O", "O", "O", "O", "Ga", "Ga", "Ga", "Ga", "O", "O", "O", "O", "O", "O", "O", "O", "Ga", "Ga", "Ga", "Ga", "O", "O", "O", "O", "Ga", "Ga", "Ga", "Ga", "O", "O", "O", "O", "O", "O", "Ti", "Ti", "Ga", "Ga", "O", "O", "Ti", "Ti", "Ti", "Ti", "H", "H", "H", "H", "H", "H", "H", "H", "Ti", "Ti", "Ti", "Ti", "H", "H", "H", "H", "H", "H", "H", "H", "Ti", "Ti", "Ti", "Ti", "H", "H", "H", "H", "H", "H", "H", "H", "Ti", "Ti", "Ti", "Ti", "H", "H", "H", "H"], "cartesian_positions_angstrom": [[-6.06, 4.835, -18.568], [-3.022, 4.835, -18.568], [-1.503, 1.947, -18.567], [-4.541, 1.947, -18.567], [-3.025, 0.93, -17.994], [-6.063, 0.93, -17.994], [-1.505, 3.798, -17.959], [-4.544, 3.798, -17.959], [-1.507, 5.695, -17.429], [-4.545, 5.695, -17.429], [-6.063, 2.814, -17.304], [-3.024, 2.814, -17.304], [-3.037, 1.029, -16.135], [-6.075, 1.029, -16.135], [-4.552, 3.677, -16.103], [-1.514, 3.677, -16.103], [-1.517, 0.037, -15.553], [-4.555, 0.037, -15.553], [-3.033, 2.803, -15.263], [-6.072, 2.803, -15.262], [-3.037, 4.731, -14.639], [0.001, 4.731, -14.639], [-3.04, 0.884, -13.231], [-6.079, 0.884, -13.231], [-4.556, 4.329, -13.206], [-1.518, 4.329, -13.206], [-6.075, 2.948, -12.93], [-3.037, 2.948, -12.93], [-4.557, 4.233, -11.07], [-1.518, 4.234, -11.07], [-4.556, 1.649, -10.912], [-1.518, 1.648, -10.912], [-3.038, 2.873, -10.795], [-6.076, 2.873, -10.795], [-4.555, 0.011, -10.039], [-1.517, 0.011, -10.039], [-3.036, 0.006, -9.019], [-6.074, 0.006, -9.02], [-3.037, 2.94, -8.894], [0.001, 2.941, -8.894], [-1.518, 2.936, -7.835], [-4.556, 2.936, -7.835], [-3.037, 5.748, -7.036], [0.001, 5.748, -7.037], [-1.517, 4.546, -6.982], [-4.557, 4.546, -6.982], [-4.556, 1.337, -6.91], [-1.518, 1.338, -6.91], [-3.038, 0.156, -5.067], [0.0, 0.156, -5.068], [-3.038, 2.77, -4.931], [0.0, 2.77, -4.931], [-1.519, 1.561, -4.864], [-4.557, 1.561, -4.864], [-3.038, 4.38, -4.054], [0.0, 4.38, -4.054], [-1.519, 4.423, -3.02], [-4.557, 4.423, -3.02], [-1.519, 1.426, -2.931], [-4.557, 1.426, -2.931], [0.0, 1.469, -1.897], [-3.038, 1.469, -1.897], [-1.519, 4.288, -1.087], [-4.557, 4.288, -1.087], [0.0, 3.079, -1.02], [-3.038, 3.079, -1.02], [0.0, 5.69, -0.913], [-3.038, 5.69, -0.913], [-1.519, 4.504, 0.913], [-4.557, 4.504, 0.913], [-1.519, 1.308, 1.02], [-4.557, 1.308, 1.02], [0.0, 0.099, 1.087], [-3.038, 0.099, 1.087], [-1.519, 2.918, 1.897], [-4.557, 2.918, 1.897], [0.0, 2.961, 2.931], [-3.038, 2.961, 2.931], [0.0, 5.772, 3.02], [-3.038, 5.772, 3.02], [-4.557, 0.006, 4.054], [-1.519, 0.006, 4.054], [0.0, 2.826, 4.864], [-3.038, 2.826, 4.864], [-4.557, 1.616, 4.931], [-1.519, 1.616, 4.931], [-4.558, 4.23, 5.068], [-1.519, 4.23, 5.068], [-3.039, 3.049, 6.91], [0.001, 3.049, 6.91], [-3.039, 5.649, 6.983], [-0.002, 5.649, 6.983], [-4.559, 4.448, 7.036], [-1.521, 4.448, 7.037], [-3.038, 1.452, 7.836], [0.0, 1.452, 7.836], [-4.558, 1.445, 8.894], [-1.519, 1.445, 8.894], [-4.559, 4.378, 9.019], [-1.521, 4.378, 9.02], [-3.04, 4.375, 10.04], [-0.001, 4.375, 10.04], [-4.559, 1.514, 10.794], [-1.521, 1.514, 10.794], [-3.04, 2.736, 10.912], [-0.002, 2.736, 10.912], [-0.002, 0.152, 11.07], [-3.04, 0.152, 11.07], [-1.518, 1.437, 12.929], [-4.556, 1.437, 12.929], [-6.076, 0.051, 13.207], [-3.038, 0.051, 13.207], [-1.515, 3.493, 13.242], [-4.553, 3.493, 13.242], [-1.521, 5.455, 14.639], [-4.559, 5.455, 14.639], [-4.555, 1.575, 15.267], [-1.517, 1.575, 15.267], [-0.002, 4.341, 15.552], [-3.04, 4.341, 15.553], [-6.078, 0.703, 16.104], [-3.04, 0.703, 16.104], [-4.56, 3.353, 16.139], [-1.522, 3.354, 16.139], [-1.529, 1.568, 17.306], [-4.567, 1.568, 17.306], [-6.088, 4.493, 17.428], [-3.05, 4.493, 17.428], [-6.087, 0.584, 17.96], [-3.049, 0.584, 17.96], [-4.571, 3.453, 17.997], [-1.533, 3.453, 17.997], [-6.091, 2.434, 18.572], [-3.053, 2.434, 18.572], [-4.571, 5.355, 18.571], [-1.533, 5.355, 18.571], [-1.552, 3.426, 19.896], [-3.07, 0.52, 19.876], [-4.59, 3.426, 19.896], [-6.108, 0.52, 19.876], [-1.554, 5.304, 20.469], [-3.074, 2.396, 20.473], [-4.593, 5.304, 20.469], [-0.036, 2.396, 20.473], [-0.038, 4.271, 21.059], [-1.557, 1.37, 21.059], [-3.076, 4.271, 21.059], [-4.595, 1.37, 21.059], [-1.576, 5.242, 22.367], [-3.096, 2.341, 22.367], [-4.615, 5.242, 22.367], [-0.057, 2.341, 22.367], [-1.58, 1.309, 22.957], [-3.099, 4.217, 22.952], [-4.618, 1.309, 22.957], [-0.061, 4.217, 22.952], [-0.062, 0.283, 23.547], [-1.581, 3.186, 23.529], [-3.1, 0.283, 23.547], [-4.62, 3.186, 23.529]]}, "structure_relaxed_in_r2scan": {"lattice_angstrom": [[0.0, 5.808, 0.0], [-6.077, 0.0, 0.0], [1.436, 2.194, 43.486]], "species": ["H", "H", "H", "H", "Ti", "Ti", "Ti", "Ti", "H", "H", "H", "H", "H", "H", "H", "H", "Ti", "Ti", "Ti", "Ti", "O", "O", "Ga", "Ga", "Ti", "Ti", "O", "O", "O", "O", "O", "O", "Ga", "Ga", "Ga", "Ga", "O", "O", "O", "O", "Ga", "Ga", "Ga", "Ga", "O", "O", "O", "O", "O", "O", "O", "O", "Ga", "Ga", "Ga", "Ga", "O", "O", "O", "O", "Ga", "Ga", "Ga", "Ga", "O", "O", "O", "O", "O", "O", "O", "O", "Ga", "Ga", "Ga", "Ga", "O", "O", "O", "O", "Ga", "Ga", "Ga", "Ga", "O", "O", "O", "O", "O", "O", "O", "O", "Ga", "Ga", "Ga", "Ga", "O", "O", "O", "O", "Ga", "Ga", "Ga", "Ga", "O", "O", "O", "O", "O", "O", "Ti", "Ti", "Ga", "Ga", "O", "O", "Ti", "Ti", "Ti", "Ti", "H", "H", "H", "H", "H", "H", "H", "H", "Ti", "Ti", "Ti", "Ti", "H", "H", "H", "H", "H", "H", "H", "H", "Ti", "Ti", "Ti", "Ti", "H", "H", "H", "H", "H", "H", "H", "H", "Ti", "Ti", "Ti", "Ti", "H", "H", "H", "H"], "cartesian_positions_angstrom": [[-6.066, 4.856, -18.597], [-3.027, 4.856, -18.597], [-1.507, 1.958, -18.614], [-4.545, 1.958, -18.614], [-3.029, 0.927, -18.022], [-6.068, 0.927, -18.022], [-1.511, 3.841, -18.002], [-4.55, 3.841, -18.002], [-1.51, 5.746, -17.404], [-4.548, 5.746, -17.404], [-6.069, 2.835, -17.341], [-3.031, 2.835, -17.341], [-3.036, 0.998, -16.158], [-6.074, 0.998, -16.158], [-4.554, 3.749, -16.141], [-1.516, 3.749, -16.141], [-1.519, 0.07, -15.468], [-4.558, 0.07, -15.468], [-3.037, 2.814, -15.348], [-6.075, 2.814, -15.348], [-3.037, 4.695, -14.601], [0.002, 4.695, -14.601], [-3.04, 0.935, -13.245], [-6.079, 0.935, -13.245], [-4.556, 4.329, -13.184], [-1.518, 4.329, -13.184], [-6.076, 2.956, -12.839], [-3.038, 2.956, -12.839], [-4.557, 4.241, -11.016], [-1.519, 4.241, -11.016], [-4.557, 1.652, -10.844], [-1.519, 1.652, -10.844], [-3.038, 2.873, -10.794], [-6.076, 2.873, -10.794], [-4.557, 0.013, -10.015], [-1.519, 0.013, -10.016], [-3.038, 0.005, -8.975], [-6.076, 0.005, -8.976], [-3.038, 2.948, -8.863], [0.0, 2.948, -8.863], [-1.519, 2.94, -7.83], [-4.557, 2.94, -7.831], [-3.038, 5.742, -7.033], [0.0, 5.741, -7.033], [-1.519, 4.54, -6.933], [-4.557, 4.539, -6.933], [-4.558, 1.34, -6.875], [-1.519, 1.339, -6.876], [-3.038, 0.165, -5.031], [0.0, 0.165, -5.031], [-3.038, 2.77, -4.931], [0.0, 2.77, -4.931], [-1.519, 1.561, -4.864], [-4.557, 1.561, -4.864], [-3.038, 4.38, -4.054], [0.0, 4.38, -4.054], [-1.519, 4.423, -3.02], [-4.557, 4.423, -3.02], [-1.519, 1.426, -2.931], [-4.557, 1.426, -2.931], [0.0, 1.469, -1.897], [-3.038, 1.469, -1.897], [-1.519, 4.288, -1.087], [-4.557, 4.288, -1.087], [0.0, 3.079, -1.02], [-3.038, 3.079, -1.02], [0.0, 5.69, -0.913], [-3.038, 5.69, -0.913], [-1.519, 4.504, 0.913], [-4.557, 4.504, 0.913], [-1.519, 1.308, 1.02], [-4.557, 1.308, 1.02], [0.0, 0.099, 1.087], [-3.038, 0.099, 1.087], [-1.519, 2.918, 1.897], [-4.557, 2.918, 1.897], [0.0, 2.961, 2.931], [-3.038, 2.961, 2.931], [0.0, 5.772, 3.02], [-3.038, 5.772, 3.02], [-4.557, 0.006, 4.054], [-1.519, 0.006, 4.054], [0.0, 2.826, 4.864], [-3.038, 2.826, 4.864], [-4.557, 1.616, 4.931], [-1.519, 1.616, 4.931], [-4.558, 4.222, 5.032], [-1.519, 4.222, 5.032], [-3.038, 3.05, 6.874], [-0.001, 3.05, 6.874], [-3.039, 5.657, 6.932], [-0.0, 5.657, 6.932], [-4.558, 4.455, 7.033], [-1.52, 4.456, 7.033], [-3.039, 1.449, 7.829], [-0.001, 1.449, 7.829], [-4.558, 1.442, 8.861], [-1.52, 1.442, 8.861], [-4.558, 4.383, 8.975], [-1.52, 4.383, 8.975], [-3.039, 4.376, 10.015], [-0.001, 4.376, 10.015], [-4.558, 1.515, 10.792], [-1.52, 1.516, 10.792], [-3.039, 2.736, 10.841], [-0.001, 2.736, 10.842], [-0.001, 0.149, 11.014], [-3.039, 0.149, 11.014], [-1.52, 1.433, 12.838], [-4.558, 1.433, 12.838], [-6.078, 0.06, 13.181], [-3.04, 0.06, 13.181], [-1.517, 3.455, 13.24], [-4.556, 3.455, 13.24], [-1.522, 5.5, 14.597], [-4.56, 5.5, 14.597], [-4.56, 1.576, 15.338], [-1.521, 1.576, 15.338], [-0.002, 4.318, 15.463], [-3.04, 4.318, 15.463], [-6.081, 0.643, 16.133], [-3.043, 0.643, 16.133], [-4.562, 3.391, 16.151], [-1.523, 3.391, 16.151], [-1.529, 1.558, 17.333], [-4.567, 1.558, 17.333], [-6.088, 4.456, 17.397], [-3.05, 4.456, 17.397], [-6.087, 0.554, 17.994], [-3.049, 0.554, 17.994], [-4.569, 3.466, 18.015], [-1.531, 3.466, 18.015], [-6.092, 2.436, 18.606], [-3.053, 2.436, 18.606], [-4.571, 5.347, 18.589], [-1.533, 5.347, 18.589], [-1.55, 3.411, 19.915], [-3.068, 0.503, 19.902], [-4.588, 3.411, 19.915], [-6.106, 0.503, 19.902], [-1.551, 5.3, 20.505], [-3.07, 2.396, 20.505], [-4.589, 5.3, 20.505], [-0.032, 2.396, 20.505], [-0.035, 4.281, 21.084], [-1.554, 1.376, 21.088], [-3.073, 4.281, 21.084], [-4.593, 1.376, 21.088], [-1.572, 5.218, 22.389], [-3.092, 2.314, 22.393], [-4.61, 5.218, 22.389], [-0.054, 2.314, 22.393], [-1.576, 1.293, 22.972], [-3.094, 4.198, 22.972], [-4.614, 1.293, 22.972], [-0.056, 4.198, 22.972], [-0.059, 0.282, 23.575], [-1.577, 3.182, 23.562], [-3.097, 0.282, 23.575], [-4.615, 3.182, 23.562]]}}, {"contact_face": "(101)", "contact_strains_percent": [7.0, -1.8], "area_angstrom2": 35.3, "formula": "H39Ga33O53Ti26", "electron_barrier_eV": 0.4, "hole_barrier_eV": 3.79, "interface_energy_J_per_m2": -1.88, "rough_electron_barriers_at_the_semiconductors_upper_and_lower_faces_from_the_field_in_its_middle_eV": [0.79, 0.0], "k_mesh": [6, 4, 1], "largest_force_eV_per_angstrom": 0.116, "relaxation_settled": true, "thickest_mixed_layer_angstrom": 1.9, "contact_atoms": 65, "contact_atoms_over_3.6_angstrom_from_the_semiconductors": 36, "structure_from_the_learned_potential": {"lattice_angstrom": [[0.0, 5.808, 0.0], [-6.077, 0.0, 0.0], [-3.012, 0.07, 41.02]], "species": ["H", "H", "H", "H", "Ti", "Ti", "Ti", "Ti", "H", "H", "H", "H", "H", "H", "H", "O", "Ti", "Ti", "Ti", "Ti", "O", "O", "O", "O", "Ga", "Ga", "Ga", "O", "O", "O", "O", "Ga", "Ga", "Ga", "Ga", "O", "O", "O", "O", "O", "O", "O", "O", "Ga", "Ga", "Ga", "Ga", "O", "O", "O", "O", "Ga", "Ga", "Ga", "Ga", "O", "O", "O", "O", "O", "O", "O", "O", "Ga", "Ga", "Ga", "Ga", "O", "O", "O", "O", "Ga", "Ga", "Ga", "Ga", "O", "O", "O", "O", "O", "O", "O", "O", "Ga", "Ga", "Ga", "Ga", "O", "O", "O", "O", "Ga", "Ga", "Ga", "Ga", "O", "O", "O", "O", "O", "O", "Ti", "Ti", "Ga", "Ga", "O", "O", "Ti", "Ti", "Ti", "Ti", "H", "H", "H", "H", "H", "H", "H", "H", "Ti", "Ti", "Ti", "Ti", "H", "H", "H", "H", "H", "H", "H", "H", "Ti", "Ti", "Ti", "Ti", "H", "H", "H", "H", "H", "H", "H", "H", "Ti", "Ti", "Ti", "Ti", "H", "H", "H", "H"], "cartesian_positions_angstrom": [[-3.036, 5.087, -15.708], [-6.075, 5.087, -15.702], [-1.505, 2.202, -15.672], [-4.546, 2.226, -15.664], [-4.558, 0.325, -15.168], [-1.524, 0.304, -15.179], [-3.013, 3.235, -15.053], [-6.066, 3.237, -15.009], [-6.087, 1.285, -14.563], [-3.047, 1.329, -14.54], [-4.514, 4.294, -14.484], [-1.535, 4.241, -14.344], [-1.576, 0.371, -13.378], [-4.59, 0.324, -13.308], [-3.249, 3.115, -13.1], [-5.91, 3.091, -12.942], [-0.072, 1.154, -12.679], [-3.071, 1.228, -12.657], [-4.547, 4.45, -12.564], [-1.629, 3.792, -12.415], [-2.803, 5.223, -11.725], [-0.293, 5.263, -11.652], [-1.586, 1.881, -11.381], [-4.572, 1.397, -11.147], [-4.546, 3.063, -10.247], [-1.507, 0.292, -10.196], [-4.571, 5.576, -10.011], [-2.98, 0.108, -9.079], [-0.048, 0.142, -9.046], [-5.94, 2.906, -8.883], [-3.178, 2.889, -8.872], [-1.518, 2.948, -8.011], [-4.562, 2.956, -7.582], [-2.992, -0.018, -7.084], [-0.043, -0.019, -7.076], [-1.519, 4.529, -7.074], [-4.554, 4.646, -6.997], [-1.521, 1.389, -6.95], [-4.555, 1.318, -6.838], [-3.005, 0.151, -5.079], [-0.031, 0.151, -5.078], [-3.038, 2.77, -4.931], [0.0, 2.77, -4.931], [-1.519, 1.561, -4.864], [-4.557, 1.561, -4.864], [-3.038, 4.38, -4.054], [0.0, 4.38, -4.054], [-1.519, 4.423, -3.02], [-4.557, 4.423, -3.02], [-1.519, 1.426, -2.931], [-4.557, 1.426, -2.931], [0.0, 1.469, -1.897], [-3.038, 1.469, -1.897], [-1.519, 4.288, -1.087], [-4.557, 4.288, -1.087], [0.0, 3.079, -1.02], [-3.038, 3.079, -1.02], [0.0, 5.69, -0.913], [-3.038, 5.69, -0.913], [-1.519, 4.504, 0.913], [-4.557, 4.504, 0.913], [-1.519, 1.308, 1.02], [-4.557, 1.308, 1.02], [0.0, 0.099, 1.087], [-3.038, 0.099, 1.087], [-1.519, 2.918, 1.897], [-4.557, 2.918, 1.897], [0.0, 2.961, 2.931], [-3.038, 2.961, 2.931], [0.0, 5.772, 3.02], [-3.038, 5.772, 3.02], [-4.557, 0.006, 4.054], [-1.519, 0.006, 4.054], [0.0, 2.826, 4.864], [-3.038, 2.826, 4.864], [-4.557, 1.616, 4.931], [-1.519, 1.616, 4.931], [-4.557, 4.231, 5.064], [-1.518, 4.231, 5.064], [0.001, 3.05, 6.907], [-3.038, 3.05, 6.907], [-3.038, 5.657, 6.989], [0.0, 5.658, 6.99], [-4.558, 4.454, 7.03], [-1.519, 4.454, 7.03], [-3.036, 1.458, 7.847], [0.002, 1.46, 7.85], [-4.554, 1.45, 8.914], [-1.518, 1.45, 8.914], [-4.558, 4.369, 9.002], [-1.517, 4.369, 9.002], [-3.037, 4.374, 10.01], [0.001, 4.382, 10.016], [-4.557, 1.596, 10.815], [-1.517, 1.596, 10.815], [0.001, 2.776, 10.935], [-3.037, 2.774, 10.94], [0.001, 0.134, 11.06], [-3.037, 0.116, 11.066], [-4.544, 1.307, 12.847], [-1.526, 1.306, 12.848], [-3.033, 0.199, 13.133], [-6.07, 0.238, 13.141], [-4.625, 3.899, 13.928], [-1.443, 3.899, 13.931], [-3.038, 0.881, 15.047], [0.0, 0.882, 15.067], [-3.037, 4.767, 15.92], [-1.522, 1.868, 15.965], [-4.546, 1.868, 15.966], [0.002, 4.836, 16.023], [-3.036, 2.945, 16.553], [0.002, 2.959, 16.557], [-1.541, 5.756, 16.625], [-4.532, 5.756, 16.626], [-3.03, 4.85, 17.865], [-1.51, 1.933, 17.855], [-4.547, 1.933, 17.856], [-6.068, 4.842, 17.919], [-3.028, 2.966, 18.453], [-6.067, 2.957, 18.457], [-1.518, 0.058, 18.482], [-4.541, 0.058, 18.482], [-4.544, 3.986, 19.058], [-1.509, 3.987, 19.057], [-3.027, 1.093, 19.065], [-6.065, 1.082, 19.064], [-3.013, 3.018, 20.36], [-1.495, 0.116, 20.377], [-6.052, 3.019, 20.363], [-4.532, 0.116, 20.378], [-3.012, 1.15, 20.955], [-1.493, 4.048, 20.944], [-6.05, 1.151, 20.954], [-4.53, 4.048, 20.946], [-4.527, 2.177, 21.544], [-3.009, 5.076, 21.534], [-1.491, 2.177, 21.546], [-6.047, 5.078, 21.531], [-2.996, 1.212, 22.849], [-1.478, 4.111, 22.843], [-6.038, 1.215, 22.848], [-4.519, 4.11, 22.844], [-2.996, 5.132, 23.424], [-1.48, 2.251, 23.446], [-6.038, 5.137, 23.418], [-4.513, 2.246, 23.444], [-4.515, 0.353, 23.957], [-2.998, 3.264, 24.054], [-1.479, 0.364, 23.975], [-6.028, 3.269, 24.052]]}, "structure_relaxed_in_r2scan": {"lattice_angstrom": [[0.0, 5.808, 0.0], [-6.077, 0.0, 0.0], [-3.026, 0.008, 41.021]], "species": ["H", "H", "H", "H", "Ti", "Ti", "Ti", "Ti", "H", "H", "H", "H", "H", "H", "H", "O", "Ti", "Ti", "Ti", "Ti", "O", "O", "O", "O", "Ga", "Ga", "Ga", "O", "O", "O", "O", "Ga", "Ga", "Ga", "Ga", "O", "O", "O", "O", "O", "O", "O", "O", "Ga", "Ga", "Ga", "Ga", "O", "O", "O", "O", "Ga", "Ga", "Ga", "Ga", "O", "O", "O", "O", "O", "O", "O", "O", "Ga", "Ga", "Ga", "Ga", "O", "O", "O", "O", "Ga", "Ga", "Ga", "Ga", "O", "O", "O", "O", "O", "O", "O", "O", "Ga", "Ga", "Ga", "Ga", "O", "O", "O", "O", "Ga", "Ga", "Ga", "Ga", "O", "O", "O", "O", "O", "O", "Ti", "Ti", "Ga", "Ga", "O", "O", "Ti", "Ti", "Ti", "Ti", "H", "H", "H", "H", "H", "H", "H", "H", "Ti", "Ti", "Ti", "Ti", "H", "H", "H", "H", "H", "H", "H", "H", "Ti", "Ti", "Ti", "Ti", "H", "H", "H", "H", "H", "H", "H", "H", "Ti", "Ti", "Ti", "Ti", "H", "H", "H", "H"], "cartesian_positions_angstrom": [[-3.067, 5.151, -15.728], [-6.093, 5.142, -15.712], [-1.541, 2.255, -15.7], [-4.578, 2.239, -15.695], [-4.572, 0.359, -15.128], [-1.545, 0.363, -15.178], [-3.072, 3.256, -15.111], [-6.078, 3.238, -15.031], [-6.107, 1.328, -14.528], [-3.075, 1.394, -14.507], [-4.562, 4.292, -14.514], [-1.557, 4.275, -14.621], [-1.628, 0.429, -13.371], [-4.599, 0.41, -13.284], [-3.142, 3.244, -13.161], [-6.098, 3.191, -12.935], [-0.113, 1.242, -12.646], [-3.084, 1.337, -12.612], [-4.585, 4.419, -12.613], [-1.612, 4.399, -12.806], [-2.946, 5.325, -11.706], [-0.3, 5.352, -11.64], [-1.614, 1.781, -11.326], [-4.636, 1.426, -11.132], [-4.486, 3.099, -10.285], [-1.523, 0.327, -10.143], [-4.579, 5.619, -10.045], [-3.003, 0.079, -9.034], [-0.053, 0.104, -9.013], [-5.927, 2.928, -8.859], [-3.164, 2.898, -8.84], [-1.5, 2.962, -8.007], [-4.558, 2.962, -7.592], [-3.0, -0.025, -7.077], [-0.034, -0.024, -7.07], [-1.518, 4.533, -7.035], [-4.552, 4.631, -6.929], [-1.521, 1.389, -6.925], [-4.55, 1.323, -6.818], [-3.004, 0.161, -5.046], [-0.034, 0.161, -5.044], [-3.038, 2.77, -4.931], [0.0, 2.77, -4.931], [-1.519, 1.561, -4.864], [-4.557, 1.561, -4.864], [-3.038, 4.38, -4.054], [0.0, 4.38, -4.054], [-1.519, 4.423, -3.02], [-4.557, 4.423, -3.02], [-1.519, 1.426, -2.931], [-4.557, 1.426, -2.931], [0.0, 1.469, -1.897], [-3.038, 1.469, -1.897], [-1.519, 4.288, -1.087], [-4.557, 4.288, -1.087], [0.0, 3.079, -1.02], [-3.038, 3.079, -1.02], [0.0, 5.69, -0.913], [-3.038, 5.69, -0.913], [-1.519, 4.504, 0.913], [-4.557, 4.504, 0.913], [-1.519, 1.308, 1.02], [-4.557, 1.308, 1.02], [0.0, 0.099, 1.087], [-3.038, 0.099, 1.087], [-1.519, 2.918, 1.897], [-4.557, 2.918, 1.897], [0.0, 2.961, 2.931], [-3.038, 2.961, 2.931], [0.0, 5.772, 3.02], [-3.038, 5.772, 3.02], [-4.557, 0.006, 4.054], [-1.519, 0.006, 4.054], [0.0, 2.826, 4.864], [-3.038, 2.826, 4.864], [-4.557, 1.616, 4.931], [-1.519, 1.616, 4.931], [-4.556, 4.222, 5.03], [-1.519, 4.221, 5.029], [0.002, 3.043, 6.868], [-3.037, 3.043, 6.869], [-3.036, 5.653, 6.931], [0.002, 5.654, 6.931], [-4.556, 4.451, 7.036], [-1.517, 4.451, 7.036], [-3.036, 1.445, 7.832], [0.003, 1.445, 7.832], [-4.554, 1.438, 8.863], [-1.517, 1.438, 8.863], [-4.554, 4.369, 8.972], [-1.515, 4.369, 8.971], [-3.035, 4.367, 10.014], [0.003, 4.366, 10.016], [-4.554, 1.543, 10.795], [-1.516, 1.543, 10.795], [0.003, 2.739, 10.86], [-3.035, 2.74, 10.861], [0.004, 0.132, 11.003], [-3.034, 0.131, 11.005], [-4.553, 1.285, 12.802], [-1.514, 1.286, 12.802], [-3.034, 0.257, 13.176], [-6.073, 0.259, 13.179], [-4.571, 3.969, 14.013], [-1.492, 3.969, 14.011], [-3.033, 1.008, 15.04], [0.007, 1.006, 15.047], [-3.032, 4.968, 15.954], [-1.515, 1.946, 16.029], [-4.548, 1.947, 16.029], [0.006, 4.988, 15.982], [-3.031, 3.035, 16.552], [0.006, 3.034, 16.559], [-1.519, 5.872, 16.654], [-4.544, 5.873, 16.655], [-3.03, 4.924, 17.885], [-1.51, 2.045, 17.89], [-4.55, 2.046, 17.889], [-6.069, 4.926, 17.899], [-3.03, 3.054, 18.463], [-6.068, 3.054, 18.466], [-1.513, 0.133, 18.506], [-4.548, 0.133, 18.506], [-4.547, 4.049, 19.071], [-1.512, 4.05, 19.072], [-3.03, 1.15, 19.078], [-6.068, 1.147, 19.079], [-3.027, 3.056, 20.36], [-1.506, 0.16, 20.385], [-6.066, 3.06, 20.364], [-4.548, 0.16, 20.385], [-3.026, 1.172, 20.962], [-1.51, 4.067, 20.962], [-6.065, 1.176, 20.963], [-4.543, 4.067, 20.959], [-4.545, 2.181, 21.545], [-3.028, 5.084, 21.543], [-1.508, 2.182, 21.549], [-6.065, 5.085, 21.532], [-3.027, 1.204, 22.847], [-1.51, 4.104, 22.848], [-6.068, 1.213, 22.844], [-4.55, 4.107, 22.846], [-3.026, 5.111, 23.425], [-1.512, 2.222, 23.439], [-6.07, 5.129, 23.408], [-4.539, 2.222, 23.432], [-4.547, 0.328, 23.979], [-3.03, 3.228, 24.047], [-1.514, 0.327, 24.013], [-6.068, 3.239, 24.022]]}}], "notes_on_the_results": {"notes": ["in cells 1 and 2 one or more of the contact's atoms have at least four O neighbours, as in their oxide, which the mixed layer's thickness can miss; the barrier is that of this reacted interface", "in cell 2 the two interfaces together hold much more O than the semiconductor's formula gives, as the search could add and remove atoms; a real contact with less O to draw on could have another barrier", "at electron barriers under 0.31 eV the Fermi level is inside r²SCAN's own conduction band, whose electrons may hold the barrier up", "in 1 of its 2 cells the two crystals have mixed, so the interface isn't abrupt: the barrier there is that of the mixed layer found, and not of the contact's own crystal and face, and the interface energy includes the heat of that reaction, as far as this thin cell and short search let it go", "the search could add or remove atoms at the chemical potentials given, as if from a reservoir, and the interface energy includes what that gained; had the two crystals been their only source, with pure elements left over, the same cells would give 0.96 J/m², or less if those elements reacted in turn", "the learned potential has this contact's own cell up to 6% from r²SCAN's, so its choice of cells, and the strain energy that the interface energy rests on, are less sure", "the valence edge is the highest level on the k-mesh, without spin–orbit coupling, so the gap and the hole barrier may be a little over this method's converged values"]}, "run_times": ["structure search with the learned potential PET-MAD, 5 runs (151 to 215 atoms): 635 to 1,293 s each on 16 vCPUs (AMD EPYC, Intel Xeon).", "r²SCAN relaxation, 2 runs (151 to 160 atoms): 172 to 247 s each on 16 vCPUs (AMD EPYC, Intel Xeon).", "r²SCAN single point (160 atoms): 1,089 s on 16 vCPUs (Intel Xeon).", "r²SCAN single point (151 atoms): 207 s on 16 vCPUs (AMD EPYC)."]}